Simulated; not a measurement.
{"material": "amorphous Ge₃₉S₆₁", "family": "infrared chalcogenide glasses", "design": {"base": "Ge", "second": "S", "second_percent": 61, "third": null, "third_percent": 0, "fourth": null, "fourth_percent": 0}, "nominal_atomic_percent": {"Ge": 39.0, "S": 61.0}, "method": "One cell of this glass, which learned potentials quenched from the melt and DFT then relaxed. One cell's values scatter about the glass's. The melts were cooled under a load, which was chosen to bring six trial glasses near their measured densities. So fast a quench leaves more disorder than a real glass has, and the composition may really crystallise or unmix. VASP then calculated the cells in r²SCAN+rVV10 at one k-point, without spin. A cell counts as relaxed if no force is over 0.15 eV/Å. A learned potential proposes how the ions follow a strain or a field, and directions in which it slides are pinned. That can leave one cell's modulus a fifth too high. The moduli are Voigt's averages, an upper bound. Neighbours are counted within 0.4 Å of the sum of their covalent radii but not across four-membered rings, and their means are over the atoms. The mean bond length averages each kind of bond's median. The formation energy is from the elements' crystals and molecules, whose runs had their own cutoff and k-meshes, with no correction. The electrons' responses are plain r²SCAN's. The spectrum is of independent electrons on a finer mesh, with the empty bands raised by HSE06's shift. Tauc's line is fitted where α is 100,000 to 400,000 per cm. The index is at 1550 nm, from that spectrum alone. The index leaves out the defects' absorption, below the Tauc gap or under 0.25 eV in r²SCAN. A nearly gapless cell's index can be a fifth from the others'.", "check_against_measurements": {"summary": "Against measurements on chalcogenide films and glasses, this method's mean error, and its root-mean-square error in a change, were: density 3% low and 4% (32 cases, and 1 with no value); Young's modulus 14% low and 20% (32 cases); index 7% high and 11% (18 cases); dielectric constant κ 4% high and 24% (8 cases, and 2 with no value); Tauc gap 22% low and 29% (27 cases). Over amorphous materials of all sorts, they were 1% high and 2% for 50 bond lengths, and 1% high and 13% for 53 coordination numbers. Between like materials the Tauc gap did no better than predicting no change. There were too few cases to judge dielectric constant κ. No formation energy or thermal conductivity was compared.", "properties": {"density": {"bar": "met", "least_change_taken_as_resolved": "10%"}, "Young's modulus": {"bar": "missed, with an error in a change of 20%, against a bar of 13% and 44% for predicting no change", "least_change_taken_as_resolved": "22%"}, "refractive index": {"bar": "missed, with an error in a change of 11%, against a bar of 3.5% and 22% for predicting no change", "least_change_taken_as_resolved": "13%"}, "mean bond length": {"bar": "missed, with an error in a change of 2.7% among films, against a bar of 2% and 22% for predicting no change", "least_change_taken_as_resolved": "4%"}, "mean coordination number": {"bar": "missed, with an error in a change of 13% (15% among films), against a bar of 10% and 69% for predicting no change", "least_change_taken_as_resolved": "17%"}}, "failed": {"Tauc gap, between like materials": "an error in a change of 29%, against a bar of 9% and 24% for predicting no change"}}, "atoms_in_the_cell": {"Ge": 39, "S": 61}, "density_g_per_cm3": 2.921, "youngs_modulus_gpa": 20.113, "mean_coordination": 2.74, "mean_bond_length_angstrom": 2.263, "formation_energy_ev_per_atom": -0.252, "refractive_index": 2.279, "tauc_gap_ev": 2.007, "bulk_modulus_gpa": 14.299, "shear_modulus_gpa": 7.946, "hse06_gap_between_levels_at_gamma_ev": 1.558, "failures": ["It gave no response to a field. Its Born charges missed their sum rule by over 0.1 e an atom, as a stalled run's can, and it is left out."], "structure_from_the_learned_potential": {"cubic_cell_side_angstrom": 13.86, "positions_angstrom": {"Ge": [[13.032, 0.2, 3.129], [1.421, 1.26, 13.156], [10.051, 6.45, 12.55], [7.495, 13.224, 5.776], [10.876, 7.409, 9.323], [4.671, 4.504, 13.314], [12.998, 2.028, 10.074], [5.551, 10.901, 7.4], [3.047, 9.625, 6.665], [11.259, 9.587, 7.496], [5.78, 13.702, 2.755], [13.277, 12.239, 9.109], [2.329, 12.69, 1.82], [5.652, 4.768, 1.848], [1.74, 11.014, 9.698], [4.811, 12.398, 12.739], [12.085, 6.502, 1.583], [6.2, 5.242, 6.852], [4.273, 7.345, 4.674], [11.095, 8.725, 3.986], [4.962, 10.966, 0.912], [10.54, 0.938, 12.094], [1.415, 5.408, 0.104], [12.511, 2.104, 1.46], [7.164, 0.938, 13.537], [2.265, 8.09, 11.36], [1.27, 4.677, 10.546], [3.778, 0.745, 12.31], [8.309, 5.02, 9.597], [4.175, 11.076, 10.654], [13.573, 10.767, 2.332], [10.384, 13.062, 10.116], [5.953, 7.849, 2.196], [10.172, 12.953, 1.151], [8.112, 4.614, 3.849], [7.917, 2.299, 7.451], [10.319, 9.384, 0.554], [2.5, 1.736, 9.221], [10.4, 1.329, 4.622]], "S": [[8.361, 2.795, 9.549], [11.145, 6.514, 3.598], [9.499, 2.93, 5.945], [11.7, 12.208, 2.837], [3.7, 11.746, 6.444], [6.04, 11.497, 9.457], [7.773, 0.138, 7.814], [11.512, 2.853, 11.432], [6.4, 5.971, 8.966], [6.546, 11.682, 2.327], [12.496, 0.889, 5.224], [9.772, 9.341, 9.171], [8.914, 8.24, 13.157], [0.831, 0.771, 10.84], [7.227, 1.25, 1.867], [5.66, 0.297, 4.923], [1.599, 6.708, 9.727], [7.052, 12.817, 12.539], [3.13, 3.527, 10.635], [12.575, 7.861, 7.983], [7.36, 11.052, 6.147], [9.54, 9.633, 2.622], [11.784, 6.949, 11.28], [10.463, 11.288, 13.392], [12.273, 11.527, 7.164], [13.149, 9.455, 4.21], [10.787, 5.152, 0.358], [1.012, 12.731, 3.662], [8.891, 2.177, 13.004], [12.391, 8.498, 0.615], [4.977, 8.755, 7.38], [1.42, 9.443, 8.11], [4.107, 5.777, 6.222], [9.904, 9.036, 5.811], [13.75, 3.814, 8.974], [11.901, 0.295, 13.833], [2.356, 8.455, 4.905], [0.88, 9.844, 11.457], [4.317, 8.807, 10.889], [7.48, 6.263, 1.873], [9.295, 13.22, 4.517], [10.422, 2.224, 2.599], [2.55, 7.271, 13.44], [1.32, 12.769, 13.741], [0.053, 4.644, 12.425], [4.097, 0.357, 10.127], [8.239, 5.405, 11.78], [4.058, 6.576, 2.496], [2.831, 3.82, 0.72], [0.253, 5.681, 2.006], [7.822, 6.058, 5.663], [5.963, 8.733, 4.223], [5.902, 3.726, 3.74], [3.115, 10.635, 2.112], [3.817, 0.501, 1.904], [5.915, 3.026, 6.87], [10.068, 5.575, 8.401], [5.812, 8.988, 0.317], [12.149, 11.755, 10.916], [5.506, 2.238, 12.654], [12.069, 0.492, 8.704]]}}, "structure_relaxed_by_dft": {"cubic_cell_side_angstrom": 13.962, "positions_angstrom": {"Ge": [[13.096, 0.183, 3.148], [1.433, 1.322, 13.307], [10.136, 6.5, 12.624], [7.53, 13.297, 5.818], [10.98, 7.468, 9.398], [4.697, 4.556, 13.516], [13.129, 2.015, 10.203], [5.606, 10.959, 7.482], [3.116, 9.646, 6.715], [11.348, 9.629, 7.528], [5.841, 13.813, 2.772], [13.321, 12.258, 9.227], [2.361, 12.812, 1.848], [5.772, 4.762, 1.924], [1.713, 11.086, 9.729], [4.765, 12.517, 12.836], [12.164, 6.611, 1.549], [6.285, 5.286, 6.93], [4.361, 7.383, 4.67], [11.189, 8.83, 3.971], [4.992, 11.059, 0.906], [10.628, 0.906, 12.197], [1.399, 5.477, 0.083], [12.588, 2.075, 1.454], [7.182, 0.96, 13.636], [2.237, 8.164, 11.421], [1.262, 4.719, 10.652], [3.79, 0.817, 12.388], [8.417, 5.037, 9.665], [4.14, 11.167, 10.725], [13.643, 10.861, 2.285], [10.464, 13.13, 10.223], [6.035, 7.879, 2.174], [10.185, 13.097, 1.182], [8.269, 4.647, 3.95], [7.949, 2.308, 7.487], [10.345, 9.486, 0.526], [2.527, 1.782, 9.33], [10.437, 1.279, 4.628]], "S": [[8.51, 2.807, 9.564], [11.22, 6.618, 3.57], [9.462, 2.92, 5.879], [11.757, 12.294, 2.821], [3.745, 11.786, 6.526], [6.027, 11.594, 9.552], [7.788, 0.147, 7.855], [11.597, 2.833, 11.521], [6.495, 5.993, 9.06], [6.604, 11.796, 2.287], [12.521, 0.817, 5.265], [9.846, 9.385, 9.198], [8.979, 8.286, 13.221], [0.865, 0.784, 10.998], [7.279, 1.276, 1.876], [5.705, 0.281, 4.953], [1.593, 6.746, 9.803], [7.024, 12.945, 12.637], [3.144, 3.591, 10.752], [12.687, 7.927, 8.055], [7.442, 11.123, 6.258], [9.611, 9.729, 2.621], [11.881, 7.01, 11.362], [10.357, 11.409, 13.487], [12.331, 11.603, 7.252], [13.254, 9.546, 4.176], [10.902, 5.213, 0.327], [0.998, 12.833, 3.66], [8.96, 2.149, 13.095], [12.439, 8.626, 0.586], [5.054, 8.8, 7.448], [1.442, 9.5, 8.125], [4.201, 5.855, 6.265], [10.003, 9.117, 5.822], [13.865, 3.811, 9.082], [11.989, 0.252, 13.943], [2.441, 8.504, 4.919], [0.84, 9.903, 11.493], [4.299, 8.904, 10.983], [7.561, 6.309, 1.824], [9.329, 13.271, 4.545], [10.517, 2.223, 2.623], [2.535, 7.34, 13.497], [1.347, 12.914, 13.87], [0.031, 4.672, 12.521], [4.168, 0.434, 10.199], [8.345, 5.403, 11.859], [4.141, 6.577, 2.507], [2.818, 3.909, 0.779], [0.233, 5.79, 1.98], [7.948, 6.08, 5.78], [6.069, 8.754, 4.213], [6.055, 3.735, 3.827], [3.169, 10.762, 2.169], [3.875, 0.51, 1.906], [5.942, 3.071, 6.972], [10.192, 5.609, 8.491], [5.874, 9.08, 0.327], [12.198, 11.792, 11.049], [5.537, 2.305, 12.784], [12.229, 0.435, 8.821]]}}, "run_times": ["melt and quench on a learned NEP in LAMMPS, and an anneal on PET-MAD-S 1.6, 6 runs (100 atoms): 993 to 1,703 s each on 4 vCPUs (AMD EPYC).", "r²SCAN+rVV10 relaxation in VASP, 6 runs (100 atoms): 307 to 1,645 s each on 16 vCPUs (AMD EPYC, Intel Xeon).", "r²SCAN response to a field in VASP, 4 runs (100 atoms): 1,310 to 2,138 s each on 16 vCPUs (AMD EPYC, Intel Xeon).", "r²SCAN+rVV10 elastic constants in VASP, 6 runs (100 atoms): 597 to 1,232 s each on 16 vCPUs (AMD EPYC, Intel Xeon).", "HSE06 levels in VASP, 4 runs (100 atoms): 125 to 204 s each on 16 vCPUs (AMD EPYC, Intel Xeon).", "r²SCAN optical spectrum in VASP, 4 runs (100 atoms): 382 to 591 s each on 16 vCPUs (AMD EPYC, Intel Xeon).", "r²SCAN+rVV10 force constants in VASP, 3 runs (100 atoms): 404 to 916 s each on 16 vCPUs (AMD EPYC, Intel Xeon)."]}